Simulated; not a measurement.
{"series": "Responses to fields and strains: Wurtzites with 2 Zn on cation sites and 2 Si on cation sites, in a cell of 48 formula units, stress-free", "what_changes": "the host", "about": "These values are gathered from the members' own records, and the series may have further members that aren't given here. A pair of members is compared in the methods that have both. The methods disagree on it if two put it in opposite orders, each by more than any stated margin, and it's otherwise too close to tell if one is within that margin. Signs are counted likewise. A percentage is null where the mean size is within the margin. Agreement between methods doesn't show that they're right.", "quantities": [{"quantity": "the wurtzite phase's static permittivity along c", "methods_and_checks": [{"for": ["AlN", "Al0.75Sc0.25N", "Al0.67Sc0.33N"], "about": "DFT, for one domain at 0 K, from structures that the learned potential PET-MAD proposed. Each functional has its own relaxations. Against measurements, the static permittivity of stress-free cells in r²SCAN+rVV10 had errors of −35 to +15% (9 values) in AlN and its alloys."}, {"for": ["GaN"], "about": "DFT, for one domain at 0 K, from structures that the learned potential PET-MAD proposed. Each functional has its own relaxations. Against measurements, the static permittivity of stress-free cells in r²SCAN+rVV10 had errors of +0 to +1% (2 values) in GaN."}], "members": [{"member": "AlN", "r²SCAN+rVV10": 9.29, "r²SCAN": 9.31, "PBEsol": 9.94, "LDA": 9.67, "HSE06": 9.28}, {"member": "GaN", "r²SCAN+rVV10": 10.6, "r²SCAN": 10.7, "PBEsol": 11.26, "LDA": 10.78, "HSE06": 10.35}, {"member": "Al0.75Sc0.25N", "r²SCAN+rVV10": 12.22, "r²SCAN": 12.24, "PBEsol": 13.07, "LDA": 12.83, "HSE06": 12.1}, {"member": "Al0.67Sc0.33N", "r²SCAN+rVV10": 13.22, "r²SCAN": 13.18, "PBEsol": 14.25, "LDA": 14.1, "HSE06": 13.01}], "agreement": {"margin": 0.05, "all methods": {"on_each_member's_sign": {"agree": 4, "disagree": 0}, "on_each_pair's_order": {"agree": 6, "disagree": 0}}, "r²SCAN against r²SCAN+rVV10": {"on_each_member's_sign": {"agree": 4, "disagree": 0}, "on_each_pair's_order": {"agree": 6, "disagree": 0}, "mean_difference": 0.025, "mean_absolute_difference_as_percent_of_the_mean_size": 0.4, "mean_absolute_difference_in_changes_between_members_as_percent_of_their_mean_size": 3.1}, "PBEsol against r²SCAN+rVV10": {"on_each_member's_sign": {"agree": 4, "disagree": 0}, "on_each_pair's_order": {"agree": 6, "disagree": 0}, "mean_difference": 0.797, "mean_absolute_difference_as_percent_of_the_mean_size": 7.0, "mean_absolute_difference_in_changes_between_members_as_percent_of_their_mean_size": 9.9}, "LDA against r²SCAN+rVV10": {"on_each_member's_sign": {"agree": 4, "disagree": 0}, "on_each_pair's_order": {"agree": 6, "disagree": 0}, "mean_difference": 0.512, "mean_absolute_difference_as_percent_of_the_mean_size": 4.5, "mean_absolute_difference_in_changes_between_members_as_percent_of_their_mean_size": 17.4}, "HSE06 against r²SCAN+rVV10": {"on_each_member's_sign": {"agree": 4, "disagree": 0}, "on_each_pair's_order": {"agree": 6, "disagree": 0}, "mean_difference": -0.148, "mean_absolute_difference_as_percent_of_the_mean_size": 1.3, "mean_absolute_difference_in_changes_between_members_as_percent_of_their_mean_size": 6.0}}}, {"quantity": "the wurtzite phase's e33, in C/m²", "methods_and_checks": [{"for": ["AlN", "Al0.75Sc0.25N", "Al0.67Sc0.33N"], "about": "DFT, for one domain at 0 K, from structures that the learned potential PET-MAD proposed. Each functional has its own relaxations. Against measurements, the constants e of stress-free cells in r²SCAN+rVV10 had errors of −13 to +24% (14 values) in AlN and its alloys."}, {"for": ["GaN"], "about": "DFT, for one domain at 0 K, from structures that the learned potential PET-MAD proposed. Each functional has its own relaxations. This quantity wasn't checked against measurements in GaN."}], "members": [{"member": "AlN", "r²SCAN+rVV10": 1.45, "r²SCAN": 1.4, "PBEsol": 1.53, "LDA": 1.59, "HSE06": 1.47}, {"member": "GaN", "r²SCAN+rVV10": 0.79, "r²SCAN": 0.72, "PBEsol": 0.75, "LDA": 0.81, "HSE06": 0.76}, {"member": "Al0.75Sc0.25N", "r²SCAN+rVV10": 2.2, "r²SCAN": 2.12, "PBEsol": 2.31, "LDA": 2.44, "HSE06": 2.21}, {"member": "Al0.67Sc0.33N", "r²SCAN+rVV10": 2.48, "r²SCAN": 2.37, "PBEsol": 2.64, "LDA": 2.82, "HSE06": 2.47}], "agreement": {"margin": 0.015, "all methods": {"on_each_member's_sign": {"agree": 4, "disagree": 0}, "on_each_pair's_order": {"agree": 6, "disagree": 0}}, "r²SCAN against r²SCAN+rVV10": {"on_each_member's_sign": {"agree": 4, "disagree": 0}, "on_each_pair's_order": {"agree": 6, "disagree": 0}, "mean_difference": -0.0775, "mean_absolute_difference_as_percent_of_the_mean_size": 4.5, "mean_absolute_difference_in_changes_between_members_as_percent_of_their_mean_size": 3.3}, "PBEsol against r²SCAN+rVV10": {"on_each_member's_sign": {"agree": 4, "disagree": 0}, "on_each_pair's_order": {"agree": 6, "disagree": 0}, "mean_difference": 0.0775, "mean_absolute_difference_as_percent_of_the_mean_size": 5.6, "mean_absolute_difference_in_changes_between_members_as_percent_of_their_mean_size": 10.8}, "LDA against r²SCAN+rVV10": {"on_each_member's_sign": {"agree": 4, "disagree": 0}, "on_each_pair's_order": {"agree": 6, "disagree": 0}, "mean_difference": 0.185, "mean_absolute_difference_as_percent_of_the_mean_size": 10.7, "mean_absolute_difference_in_changes_between_members_as_percent_of_their_mean_size": 18.2}, "HSE06 against r²SCAN+rVV10": {"on_each_member's_sign": {"agree": 4, "disagree": 0}, "on_each_pair's_order": {"agree": 6, "disagree": 0}, "mean_difference": -0.0025, "mean_absolute_difference_as_percent_of_the_mean_size": 1.0, "mean_absolute_difference_in_changes_between_members_as_percent_of_their_mean_size": 2.9}}}, {"quantity": "the wurtzite phase's d33 with its plane clamped, in pm/V", "methods_and_checks": [{"for": ["AlN", "Al0.75Sc0.25N", "Al0.67Sc0.33N"], "about": "DFT, for one domain at 0 K, from structures that the learned potential PET-MAD proposed. Each functional has its own relaxations. Against measurements, the constants d of stress-free cells in r²SCAN+rVV10 had errors of −22 to +28% (9 values) in AlN and its alloys."}, {"for": ["GaN"], "about": "DFT, for one domain at 0 K, from structures that the learned potential PET-MAD proposed. Each functional has its own relaxations. This quantity wasn't checked against measurements in GaN."}], "members": [{"member": "AlN", "r²SCAN+rVV10": 3.74, "r²SCAN": 3.63, "PBEsol": 4.27, "LDA": 4.23, "HSE06": 3.84}, {"member": "GaN", "r²SCAN+rVV10": 1.95, "r²SCAN": 1.81, "PBEsol": 1.96, "LDA": 1.98, "HSE06": 1.91}, {"member": "Al0.75Sc0.25N", "r²SCAN+rVV10": 8.78, "r²SCAN": 8.39, "PBEsol": 10.18, "LDA": 10.46, "HSE06": 8.87}, {"member": "Al0.67Sc0.33N", "r²SCAN+rVV10": 11.88, "r²SCAN": 11.09, "PBEsol": 14.17, "LDA": 15.0, "HSE06": 11.83}], "agreement": {"margin": 0.05, "all methods": {"on_each_member's_sign": {"agree": 4, "disagree": 0}, "on_each_pair's_order": {"agree": 6, "disagree": 0}}, "r²SCAN against r²SCAN+rVV10": {"on_each_member's_sign": {"agree": 4, "disagree": 0}, "on_each_pair's_order": {"agree": 6, "disagree": 0}, "mean_difference": -0.357, "mean_absolute_difference_as_percent_of_the_mean_size": 5.4, "mean_absolute_difference_in_changes_between_members_as_percent_of_their_mean_size": 6.6}, "PBEsol against r²SCAN+rVV10": {"on_each_member's_sign": {"agree": 4, "disagree": 0}, "on_each_pair's_order": {"agree": 6, "disagree": 0}, "mean_difference": 1.06, "mean_absolute_difference_as_percent_of_the_mean_size": 16.1, "mean_absolute_difference_in_changes_between_members_as_percent_of_their_mean_size": 22.1}, "LDA against r²SCAN+rVV10": {"on_each_member's_sign": {"agree": 4, "disagree": 0}, "on_each_pair's_order": {"agree": 6, "disagree": 0}, "mean_difference": 1.33, "mean_absolute_difference_as_percent_of_the_mean_size": 20.2, "mean_absolute_difference_in_changes_between_members_as_percent_of_their_mean_size": 30.0}, "HSE06 against r²SCAN+rVV10": {"on_each_member's_sign": {"agree": 4, "disagree": 0}, "on_each_pair's_order": {"agree": 6, "disagree": 0}, "mean_difference": 0.025, "mean_absolute_difference_as_percent_of_the_mean_size": 1.1, "mean_absolute_difference_in_changes_between_members_as_percent_of_their_mean_size": 1.7}}}, {"quantity": "the wurtzite phase's thickness coupling kt², in %", "methods_and_checks": [{"for": ["AlN", "Al0.75Sc0.25N", "Al0.67Sc0.33N"], "about": "DFT, for one domain at 0 K, from structures that the learned potential PET-MAD proposed. Each functional has its own relaxations. Against measurements, the coupling of stress-free cells in r²SCAN+rVV10 had errors of −4 to +94% (7 values) in AlN and its alloys."}, {"for": ["GaN"], "about": "DFT, for one domain at 0 K, from structures that the learned potential PET-MAD proposed. Each functional has its own relaxations. This quantity wasn't checked against measurements in GaN."}], "members": [{"member": "AlN", "r²SCAN+rVV10": 6.2, "r²SCAN": 5.8, "PBEsol": 6.9, "LDA": 7.3, "HSE06": 6.4}, {"member": "GaN", "r²SCAN+rVV10": 1.6, "r²SCAN": 1.4, "PBEsol": 1.4, "LDA": 1.7, "HSE06": 1.6}, {"member": "Al0.75Sc0.25N", "r²SCAN+rVV10": 15.1, "r²SCAN": 14.1, "PBEsol": 16.9, "LDA": 18.3, "HSE06": 15.4}, {"member": "Al0.67Sc0.33N", "r²SCAN+rVV10": 20.1, "r²SCAN": 18.4, "PBEsol": 22.9, "LDA": 25.3, "HSE06": 20.2}], "agreement": {"margin": 0.15, "all methods": {"on_each_member's_sign": {"agree": 4, "disagree": 0}, "on_each_pair's_order": {"agree": 6, "disagree": 0}}, "r²SCAN against r²SCAN+rVV10": {"on_each_member's_sign": {"agree": 4, "disagree": 0}, "on_each_pair's_order": {"agree": 6, "disagree": 0}, "mean_difference": -0.825, "mean_absolute_difference_as_percent_of_the_mean_size": 7.7, "mean_absolute_difference_in_changes_between_members_as_percent_of_their_mean_size": 7.9}, "PBEsol against r²SCAN+rVV10": {"on_each_member's_sign": {"agree": 4, "disagree": 0}, "on_each_pair's_order": {"agree": 6, "disagree": 0}, "mean_difference": 1.27, "mean_absolute_difference_as_percent_of_the_mean_size": 12.8, "mean_absolute_difference_in_changes_between_members_as_percent_of_their_mean_size": 15.7}, "LDA against r²SCAN+rVV10": {"on_each_member's_sign": {"agree": 4, "disagree": 0}, "on_each_pair's_order": {"agree": 6, "disagree": 0}, "mean_difference": 2.4, "mean_absolute_difference_as_percent_of_the_mean_size": 22.3, "mean_absolute_difference_in_changes_between_members_as_percent_of_their_mean_size": 27.0}, "HSE06 against r²SCAN+rVV10": {"on_each_member's_sign": {"agree": 4, "disagree": 0}, "on_each_pair's_order": {"agree": 6, "disagree": 0}, "mean_difference": 0.15, "mean_absolute_difference_as_percent_of_the_mean_size": 1.4, "mean_absolute_difference_in_changes_between_members_as_percent_of_their_mean_size": 1.6}}}, {"quantity": "the wurtzite phase's C33, in GPa", "methods_and_checks": [{"for": ["AlN", "Al0.75Sc0.25N", "Al0.67Sc0.33N"], "about": "DFT, for one domain at 0 K, from structures that the learned potential PET-MAD proposed. Each functional has its own relaxations. Against measurements, the stiffness of stress-free cells in r²SCAN+rVV10 had errors of −16 to +14% (19 values) in AlN and its alloys."}, {"for": ["GaN"], "about": "DFT, for one domain at 0 K, from structures that the learned potential PET-MAD proposed. Each functional has its own relaxations. Against measurements, the stiffness of stress-free cells in r²SCAN+rVV10 had errors of −2 to +5% (5 values) in GaN."}], "members": [{"member": "AlN", "r²SCAN+rVV10": 387.0, "r²SCAN": 386.0, "PBEsol": 357.0, "LDA": 375.0, "HSE06": 383.0}, {"member": "GaN", "r²SCAN+rVV10": 404.0, "r²SCAN": 399.0, "PBEsol": 382.0, "LDA": 409.0, "HSE06": 401.0}, {"member": "Al0.75Sc0.25N", "r²SCAN+rVV10": 250.0, "r²SCAN": 252.0, "PBEsol": 227.0, "LDA": 233.0, "HSE06": 249.0}, {"member": "Al0.67Sc0.33N", "r²SCAN+rVV10": 209.0, "r²SCAN": 213.0, "PBEsol": 186.0, "LDA": 188.0, "HSE06": 209.0}], "agreement": {"margin": 1.5, "all methods": {"on_each_member's_sign": {"agree": 4, "disagree": 0}, "on_each_pair's_order": {"agree": 6, "disagree": 0}}, "r²SCAN against r²SCAN+rVV10": {"on_each_member's_sign": {"agree": 4, "disagree": 0}, "on_each_pair's_order": {"agree": 6, "disagree": 0}, "mean_difference": 0.0, "mean_absolute_difference_as_percent_of_the_mean_size": 1.0, "mean_absolute_difference_in_changes_between_members_as_percent_of_their_mean_size": 4.2}, "PBEsol against r²SCAN+rVV10": {"on_each_member's_sign": {"agree": 4, "disagree": 0}, "on_each_pair's_order": {"agree": 6, "disagree": 0}, "mean_difference": -24.5, "mean_absolute_difference_as_percent_of_the_mean_size": 7.8, "mean_absolute_difference_in_changes_between_members_as_percent_of_their_mean_size": 3.3}, "LDA against r²SCAN+rVV10": {"on_each_member's_sign": {"agree": 4, "disagree": 0}, "on_each_pair's_order": {"agree": 6, "disagree": 0}, "mean_difference": -11.2, "mean_absolute_difference_as_percent_of_the_mean_size": 4.4, "mean_absolute_difference_in_changes_between_members_as_percent_of_their_mean_size": 11.5}, "HSE06 against r²SCAN+rVV10": {"on_each_member's_sign": {"agree": 4, "disagree": 0}, "on_each_pair's_order": {"agree": 6, "disagree": 0}, "mean_difference": -2.0, "mean_absolute_difference_as_percent_of_the_mean_size": 0.6, "mean_absolute_difference_in_changes_between_members_as_percent_of_their_mean_size": 1.9}}}]}